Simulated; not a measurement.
{"property": "capture of carriers at a defect's level", "host": "rutile TiO₂", "formula": "TiO2", "space_group": "P4_2/mnm", "defect": "Fe on a site of Ti", "symbol": "Fe_Ti", "level": "(+2/+1)", "series": ["Capture at the levels of Fe_Ti in rutile TiO₂", "Capture at the (+2/+1) level of Fe_Ti in rutile TiO₂, alone and with a neighbouring defect", "Capture at the (+2/+1) level of defects on a site of Ti in rutile TiO₂", "Capture at the (+2/+1) level of Fe on a cation's site, in several hosts"], "method": "Every value is calculated by DFT, and not measured, in our plane-wave PAW DFT code. Each is under its method's name: the screened hybrid HSE06; DD-r²SCAN, which is r²SCAN with a share of 1/ε∞ = 0.143 of unscreened exact exchange; the middle-range hybrid HISS; or plain r²SCAN, whose gap is too narrow. The cell has 144 sites, on r²SCAN's lattice, with one mean-value k-point and smooth cutoffs centred on 510 eV (HSE06 and HISS) and 540 eV (DD-r²SCAN and r²SCAN). Each charge's start came from a search of many sites, shapes and spins in r²SCAN and HSE06. HSE06 relaxed those starts. To find two states that a downhill path joins, one charge's structure is then given the other charge and relaxed. Each method relaxed both states at those spins, and followed each along the line through the minima, with closed shells kept unpolarised. Lower electronic states were searched for at both minima's structures, and not at the other points. The points take a looser SCF tolerance than the default, which moved a test's energy by under 0.2 meV. Where the carrier leaves its orbital on the defect, the difference of the two curves is extended as a straight line. Levels have Kumagai and Oba's correction (Phys. Rev. B 89, 195205), and count from that method's own band edges. The ions beyond the cell are added, as a second vibration that a point charge displaces, to the relaxation energies, Huang–Rhys factors, light, barriers and cross-sections. Cross-sections follow Alkauskas, Yan and Van de Walle (Phys. Rev. B 90, 075202), on each method's anharmonic curves. All take HSE06's electron–phonon coupling with the bands within 26 meV of the edge, uncorrected for the cell's charge, and a point charge's Sommerfeld factor at HSE06's harmonic mean mass. That analysis is by our own code. There is no spin–orbit coupling, dispersion term, vibrational entropy or narrowing of the gap by vibrations.", "lab_check": {"result": "This kind missed most of the marks that were set before it was compared with measurements. Only its levels passed. The figures are HSE06's, mostly for Si, Ge and GaN, and no gate oxide or silicon nitride was checked.", "levels": "Passed in HSE06 and DD-r²SCAN, and missed in the other two. 55 of 57 were found, and missed by 0.13 eV on average (10% of the gap), and by up to 0.67. DD-r²SCAN's missed by 0.13, HISS's by 0.18 and r²SCAN's by 0.28. Differences within a host missed by 0.14 eV, which is 90% of their mean size, though those over 0.2 eV had the right sign in 93% of pairs. The only three in oxides (Ga₂O₃ and ZnO) were all about 0.4 eV too shallow (34 to 71% of their depth). HSE06's gaps of GaN and AlN are 8% too narrow, and the other hybrids' 5 to 16% too wide. Oxides' gaps may be further off.", "relaxation_energies": "Missed. 20 were too large by 0.17 eV on average (53% of the measured mean), as an offset and not a factor, and the other hybrids' were larger still. In GaN about 0.07 eV of that comes from how the measured ones are defined. Changes within a host were good to 28%, and those over 0.1 eV had the right sign in 96% of pairs. Ten phonon energies were 37% too low, largely as they leave out the ions beyond the cell.", "light": "Missed. All 16 energies were too low, by 0.45 eV on average (17%; DD-r²SCAN's missed by 12% and HISS's by 11%) and by up to 1.3 in ZnO, though changes over 0.2 eV within a host all had the right sign. Ten widths in GaN were within 11% on average, but their order was unreliable.", "cross_sections": "Missed badly. 30 of 44 got a value. The 16 that release under three times their relaxation energy were off by a median factor of 10, and by up to 10⁵. The other 14 were off by a median factor of about 6,000, and by up to 10¹⁰ or more, nearly all too low, as were all 7 at attractive centres.", "barriers": "Missed. The cross-sections' own had a value for only 11, which missed by 0.02 eV on average, or as much as their size. Of the 16 classical barriers on the curves, 8 were under 0.1 eV, and the rest were 0.12 to 2.3 eV. So a high barrier or a small cross-section here doesn't show that the real capture is slow."}, "known_error": "A random sample, of 69 levels of 25 defects, was repeated in HSE06 in a cell about twice as large, at one k-point. In gaps over 2 eV the levels moved by 0.3% of the gap on average, the relaxation energies by 1.5% of their mean and the barriers by 5% of theirs. In narrower gaps those were 1.3%, 7% and 27%, the last mostly in a few cases. Cross-sections typically moved under twofold, but at worst by over 10⁵ (in Ge). By the later, fuller set of those repeats, about one in nine distances between the minima, and one in seven Huang–Rhys factors, moved by 10% or more. Searching 26 crossings in all coordinates changed their barriers by about 20% of their mean, and lowered 5 by over 0.1 eV. In a small cell, VASP's HSE06 repeated 172 sums of the two relaxation energies to 0.3% of their mean in the wider gaps, and to 0.5% in the narrower. In one more it ended in another electronic state, and was 55% higher. A barrier that rests on an extended curve is rough. Searching 47 defects again, with three times the random moves, found a state that was over 0.1 eV lower at 5 of their 154 stable charges (3%), all in oxides.", "definitions": "Q is the mass-weighted distance along the straight line from the higher charge's minimum (x = 0) to the lower's (x = 1). A charge's relaxation energy is its energy at the other's structure above its own minimum. Its phonon energy is from the cell's curvature along Q about that minimum, and its Huang–Rhys factor counts the phonons in its relaxation. A barrier on the curves is the least classical energy at which the two states meet, with the carrier at its band's edge. Tunnelling or a crossing off the line can make a real activation energy far lower, and a repulsive centre's field adds to it. Marcus's is (released − λ)²/4λ, for the mean relaxation energy λ, where the two are within twofold. A capture is inverted if it releases more than the final charge's relaxation energy. Light's energies are vertical ones, between the level and that band's edge. They're given where they lie in the gap and both charges keep the carrier on the defect, and don't show that it glows. A width is at half height, for a Gaussian. It takes one vibration along the line for all those in the cell, and so is narrower than they would give wherever soft and stiff ones both take part. A cross-section is for direct capture by many phonons alone, into one final structure, and is the coefficient over √(3kT/m), with the density-of-states mass. It leaves out capture through excited or hydrogen-like states, other vibrations, Auger capture and light, so a real one can be far larger. The carrier is taken to be in its band, though many oxides trap holes by themselves. A host's atom between the sites, with an empty site beside it, has sometimes just swung aside by about 1 Å, with its bonds whole. A small v is a vacancy.", "notes_with_values_in_HSE06_unless_they_name_another_method": ["This host has a very soft polar vibration, so its values depend more than most on the cell and the lattice.", "In this host HSE06 traps a hole with no defect, about 0.23 eV from its band's edge, and an electron about 0.21 eV from its own. So a defect binds one only by as much as its level is deeper than that.", "Some of these results are doubtful; see the notes after them."], "band_gap_eV": {"HSE06": 3.42, "DD-r²SCAN": 3.47, "HISS": 4.16, "r²SCAN": 2.22}, "level_above_valence_band_eV": {"HSE06": 0.39, "DD-r²SCAN": 0.46, "HISS": 0.86}, "distance_between_the_minima_u½Å": {"HSE06": 2.61, "DD-r²SCAN": 2.36, "HISS": 2.67}, "longest_move_of_an_atom_Å": {"HSE06": 0.19, "DD-r²SCAN": 0.2, "HISS": 0.24}, "part_of_each_relaxation_energy_from_ions_beyond_the_cell_eV": 0.26, "states": [{"charge": 2, "net_spin_μB": 4, "structure_in_HSE06": "One Fe lies on a 6-fold site of Ti, with 6 O at 1.76 to 1.90 Å.", "relaxation_is_a_rough_one_from_an_extended_curve_in": "HSE06 and DD-r²SCAN", "relaxation_energy_eV": {"HSE06": 0.74, "DD-r²SCAN": 0.83, "HISS": 1.13}, "phonon_energy_meV": {"HSE06": 29, "DD-r²SCAN": 31, "HISS": 36}, "Huang_Rhys_factor": {"HSE06": 20.0, "DD-r²SCAN": 21.0, "HISS": 27.0}}, {"charge": 1, "net_spin_μB": 3, "structure_in_HSE06": "One Fe lies on a 6-fold site of Ti, with 6 O at 1.76 to 2.05 Å.", "relaxation_energy_eV": {"HSE06": 0.98, "DD-r²SCAN": 0.99, "HISS": 1.18}, "phonon_energy_meV": {"HSE06": 30, "DD-r²SCAN": 34, "HISS": 36}, "Huang_Rhys_factor": {"HSE06": 26.0, "DD-r²SCAN": 24.0, "HISS": 29.0}}], "electron_capture": {"reaction": "Fe_Ti(+2) + e⁻ → Fe_Ti(+1)", "centre": "attractive", "energy_released_eV": {"HSE06": 3.03, "DD-r²SCAN": 3.02, "HISS": 3.3}, "barrier_rests_on_an_extended_curve_in": "HISS", "Marcus's_barrier_eV": {"HSE06": 1.37, "DD-r²SCAN": 1.22, "HISS": 0.99}, "emitted_light_eV": {"HSE06": 2.05, "DD-r²SCAN": 2.03, "HISS": 2.11}, "its_width_at_0_K_eV": {"HSE06": 0.51, "DD-r²SCAN": 0.52, "HISS": 0.54}, "doubts_on_the_cross_section": "In HSE06 the capture releases over three times its relaxation energy, where one vibration gives far too little, and other routes usually take over. The coupling along the line is very weak, as it is where symmetry forbids it, so other vibrations, or a band just past the edge, may carry the capture. An attractive centre often captures much faster through its hydrogen-like states.", "direct_multiphonon_cross_section_at_300_K_cm²": {"HSE06": "under 1e-24", "DD-r²SCAN": "under 1e-24", "HISS": "under 1e-24"}, "in_HSE06": {"coupling_eV_per_u½Å": 0.001, "coupling_taken_at": "Fe_Ti(+2)", "Sommerfeld_factor_at_300_K": 1.3}}, "hole_capture": {"reaction": "Fe_Ti(+1) + h⁺ → Fe_Ti(+2)", "centre": "repulsive", "energy_released_eV": {"HSE06": 0.39, "DD-r²SCAN": 0.46, "HISS": 0.86}, "barrier_rests_on_an_extended_curve_in": "HSE06, DD-r²SCAN and HISS", "barrier_on_the_curves_eV": {"HSE06": 0.06, "DD-r²SCAN": 0.05, "HISS": 0.02}, "Marcus's_barrier_eV": {"HSE06": 0.06, "DD-r²SCAN": 0.06, "HISS": 0.02}, "absorbed_light_that_frees_the_carrier_eV": {"HSE06": 1.37, "DD-r²SCAN": 1.45, "HISS": 2.04}, "doubts_on_the_cross_section": "A value over 1.6e-14 cm² passes what s-wave scattering allows at 300 K, so it only shows that the capture is very fast.", "direct_multiphonon_cross_section_at_300_K_cm²": {"HSE06": 4.3e-14, "DD-r²SCAN": 3.9e-14, "HISS": 9.4e-14}, "its_range_among_the_hybrids_in_decades": 0.4, "in_HSE06": {"coupling_eV_per_u½Å": 0.11, "coupling_taken_at": "Fe_Ti(+2)", "Sommerfeld_factor_at_300_K": 0.79, "coefficient_at_300_K_cm³_per_s": 3.1e-07, "cross_section_cm²": {"150 K": 4.3e-14, "450 K": 4.5e-14}, "its_activation_energy_near_300_K_eV": 0.0}}, "agreement_between_methods": {"the_level_lies": {"in the gap's lower half": "HSE06, DD-r²SCAN and HISS"}, "the_lower_barrier_on_the_curves_is": {"the hole's": "HSE06, DD-r²SCAN and HISS"}, "the_electron's_capture_is": {"inverted": "HSE06, DD-r²SCAN and HISS"}, "the_hole's_capture_is": {"not inverted": "HSE06, DD-r²SCAN and HISS"}, "range_of_λ_among_the_hybrids_as_percent_of_its_mean": 30}, "atoms_in_HSE06": {"orbital_that_takes_the_carrier": "By Löwdin's projections at x = 0.5 and one k-point, which can make like atoms differ, it has 51% on O4 (mostly p), 11% on O2 (mostly p) and 10% on O1 (mostly p), and 2% on the half of the atoms that is furthest from the defect.", "bonds_and_near_distances_that_change_most_Å_from_+2_to_+1": ["O3–Fe1 1.845 → 2.047", "O4–Fe1 1.893 → 1.761", "Ti3–O4 2.236 → 2.121", "O4–Ti2 2.215 → 2.109", "Ti1–O1 2.074 → 1.970", "Ti1–O2 2.070 → 1.990"], "columns": "atom | place at x = 0, in Å from the defect's middle | move to x = 1, in Å | moments at x = 0 and 1, in μB | Bader charges likewise", "nearest_atoms": ["Fe1 | 0.00 0.00 0.00 | 0.14 0.13 0.03 | 2.49 2.73 | 2.04 2.06", "O1 | -0.80 0.90 -1.28 | 0.01 0.03 -0.05 | 0.25 0.04 | -0.98 -1.08", "O2 | 0.90 -0.80 -1.29 | 0.02 0.01 -0.04 | 0.24 0.06 | -0.99 -1.07", "O3 | -1.30 -1.30 0.06 | -0.01 -0.01 0.00 | -0.02 -0.01 | -1.11 -1.15", "O5 | -0.82 0.91 1.45 | 0.02 0.02 0.00 | 0.05 0.03 | -1.12 -1.12", "O6 | 0.91 -0.82 1.45 | 0.02 0.02 -0.01 | 0.05 0.03 | -1.12 -1.12", "Ti1 | 0.10 0.10 -2.97 | -0.02 0.00 0.08 | 0.01 0.01 | 2.45 2.47", "Ti2 | 2.45 2.46 -1.50 | -0.05 -0.03 0.04 | 0.00 0.01 | 2.44 2.45", "Ti3 | 2.47 2.46 1.62 | -0.06 -0.04 -0.04 | 0.00 0.00 | 2.43 2.44"]}, "curves_in_HSE06": {"columns": "x | Q in u½Å | the cell's energy in eV above its own minimum, of Fe_Ti(+2) | of Fe_Ti(+1). Brackets mark a point that the curve leaves out, as one charge's electrons are changing their state there or before it, and a dash one that wasn't obtained.", "points": ["-1.65 | -4.29 | 2.645 | 5.734", "-1.27 | -3.31 | 1.436 | 4.008", "-0.88 | -2.30 | 0.632 | 2.643", "-0.48 | -1.25 | 0.171 | 1.592", "0.00 | 0.00 | 0.000 | 0.722", "0.25 | 0.65 | 0.040 | 0.407", "0.50 | 1.30 | 0.147 | 0.183", "0.75 | 1.95 | 0.293 | 0.046", "1.00 | 2.61 | (0.371) | 0.000", "1.44 | 3.75 | (0.529) | 0.149", "1.87 | 4.87 | (0.984) | 0.619", "2.28 | 5.95 | (1.769) | 1.424", "2.69 | 7.02 | (2.954) | 2.630"]}, "host_crystal": {"primitive_cell_Å": ["0.0000 0.0000 2.9532", "4.5962 0.0000 0.0000", "0.0000 4.5962 0.0000"], "supercell_matrix": [[3, 0, 2], [-3, 2, 0], [-3, 0, 2]], "nearest_image_Å": 12.8, "means_over_directions_in_r²SCAN": {"optical_permittivity": 7.0, "static_permittivity": 562.0, "mean_longitudinal_optical_phonon_meV": 95}, "masses_of_one_band_and_valley_in_HSE06": {"electron": {"density_of_states": 0.89, "harmonic_mean": 0.84}, "hole": {"density_of_states": 2.6, "harmonic_mean": 2.6}}}, "notes_on_the_results": {"notes_with_values_in_HSE06_unless_they_name_another_method": ["Fe_Ti(+1) is never the lowest charge (a negative U), by at least 0.01 eV: +2 and 0 are equal at 0.38 eV from the valence band's edge.", "In the search for starts Fe_Ti(+1) had another spin within 0.1 eV, so its spin is undecided.", "At the other charge's structure Fe_Ti(+1) has a lower electronic state than the one whose values are given: by 0.36 eV in HISS (net spin 1 μB).", "In HISS the curves leave out one or more points at or between the minima, from where the energy or slope breaks from their trend, so barriers beyond that are less sure.", "In r²SCAN a carrier spread over the cell on relaxing, so there are no values.", "With no defect, this host traps two holes in HSE06 as an O–O bond, and this level is little deeper than that, if at all. "]}, "run_times": ["HSE06 relaxation and search for lower electronic states in our DFT code, 3 runs (144 atoms): 40 to 51 s each on one H100.", "HSE06 in our DFT code: both charges' relaxations, the points of both curves, and the searches for lower electronic states (144 atoms): 230 s on one H100.", "HSE06 relaxation of the perfect supercell, and band edges in the primitive cell, in our DFT code (144 atoms): 18 s on one H200.", "HSE06 electron–phonon couplings with the band edges in our DFT code (144 atoms): 92 s on one H100.", "DD-r²SCAN in our DFT code: both charges' relaxations, the points of both curves, and the searches for lower electronic states (144 atoms): 303 s on one H100.", "DD-r²SCAN relaxation of the perfect supercell, and band edges in the primitive cell, in our DFT code (144 atoms): 30 s on one H200.", "HISS in our DFT code: both charges' relaxations, the points of both curves, and the searches for lower electronic states (144 atoms): 456 s on one H100.", "HISS relaxation of the perfect supercell, and band edges in the primitive cell, in our DFT code (144 atoms): 29 s on one H100.", "r²SCAN in our DFT code: both charges' relaxations, the points of both curves, and the searches for lower electronic states (144 atoms): 1,268 s on 32 vCPUs (AMD EPYC 9755).", "r²SCAN relaxation of the perfect supercell, and band edges in the primitive cell, in our DFT code (144 atoms): 14 s on 32 vCPUs (AMD EPYC)."]}